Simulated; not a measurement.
{"formula": "AuGa", "space_group": "Cmcm", "property": "optical response and colour of a metal", "method": {"name": "r²SCAN", "program": "dft", "known_error": "In our tests on 21 metals, its reflectance near 633 nm missed the measured one by 4 percentage points in the median, but by 19 to 28 in copper, TiN and AuAl₂, and in an earlier test by 38 in VN."}, "notes": ["The spectrum is that of independent particles, without local fields or spin–orbit coupling. The free electrons' damping isn't calculated, but taken as 0.1 eV. The transitions between bands are smeared by 0.1 eV, and their lifetimes, which would smooth peaks and dips, are left out.", "A reflectance is a flat surface's at normal incidence, and the colour is that of its mirror reflection in daylight. They and ε are means over polarisations. The film is free-standing and has that mean ε, and the sunlight is AM1.5G. The sphere is far smaller than the wavelength, and a value for a range is a mean over photon energy. The dip is the lowest clear local minimum from 390 to 750 nm, and its place is only rough.", "r²SCAN puts the filled d bands of Au too high, so any transitions from them begin too low, in a true metal by some tenths of an eV.", "The lowest plasmon is taken as the first energy at which ε₁ rises through zero with an ε₂ under 2, or under 5 if that zero is sharp. The strongest peak of energy loss can lie far higher. Over 8 eV ε₁ often grazes zero, so the plasmon can be many eV wide, and another zero could have counted. Its energy hasn't been tested against measurement."], "structure": {"cell": {"a": 3.23, "b": 9.33, "c": 4.93}, "sites": [["Au", "4c", 0, 0.0877, 0.25], ["Ga", "4c", 0, 0.809, 0.25]], "relaxed_in": "r²SCAN", "starting_structure": "a calculated one from the Alexandria database"}, "values": {"unscreened_plasma_energy_of_free_electrons_eV": 6.82, "least_unscreened_plasma_energy_over_polarisations_eV": 5.99, "polarisation_of_plasmon_and_onset": "along c", "lowest_plasmon_eV": 11.69, "interband_onset_eV": null, "reflectance_percent": {"450 nm": 61, "550 nm": 59, "633 nm": 56, "650 nm": 55}, "permittivity_at_633_nm": {"ε1": -5.9, "ε2": 23}, "dip_in_reflectance": {"wavelength_nm": 660, "reflectance_percent": 55}, "interband_ε2": {"0.5 eV": 25, "0.75 eV": 29, "1 eV": 27, "1.25 eV": 25, "1.5 eV": 22, "2 eV": 21, "3 eV": 17, "5 eV": 5.2}, "plasmonic_quality_−ε1/ε2_at_633_nm": 0.26, "colour_CIELAB": {"L*": 81, "a*": -1, "b*": -2, "C*": 2}, "sunlight_absorbed_by_an_opaque_piece_percent": 33, "daylight_through_a_10_nm_film_percent": 21, "width_of_hyperbolic_range_eV": 0.0, "absorption_of_a_small_sphere_in_water_um2_per_um3": {"400 to 700 nm": 12, "700 to 1350 nm": 5.6}, "mean_interband_ε2_from_800_to_2500_nm": 26}, "ground_state": {"method": "r²SCAN", "program": "dft", "energy_above_hull_meV_per_atom": 34, "magnetic_order": "none"}, "notes_on_the_results": {"notes": ["The free electrons' plasma energy is 6.82 eV (6.4 along a, 6.0 along b and 7.9 along c). The plasmon is given for light polarised along c, where the crystal conducts best. With the transitions between bands, the lowest plasmon lies at 11.69 eV, where that polarisation's ε₁ rises through zero and ε₂, with the free electrons' part, is 1.3.", "For light polarised along c, the ε₂ of the transitions between bands is already over 1 at 0.3 eV, the lowest energy that is looked at, so no onset is given. A clear window, in which it stays under 1 just above the plasmon, is looked for only where the plasmon lies under 5 eV.", "At 633 nm, by axis, ε is 3.7 + 11i along a, −0.91 + 21i along b and −20 + 37i along c. Depending on the polarisation, it reflects 38% along a, 55% along b and 74% along c, a contrast of 35 points by the unrounded values.", "Between 0.5 and 5 eV, a small sphere of it in water absorbs with its most prominent peak at 1.76 eV, where its cross-section for each volume is 12 μm² per μm³ and ε is −2.0 + 8.8i for the polarisation that absorbs most. By 5 eV that cross-section has risen further, to 102. The sphere's plasmon needs ε₁ near −3.5 and a small ε₂.", "From 1.83 eV to 2.61 eV, ε₁ is negative for one polarisation and positive for another. But to count as hyperbolic it has to be larger in size than ε₂ in both, and no such range is 0.05 eV wide. Within that stretch it comes nearest at 2.04 eV, where ε is 5.2 + 13i along a, 0.18 + 20i along b and −24 + 30i along c.", "The remaining notes are on the crystal's structure and ground state.", "The crystal's relaxation began in space group P2_1/m with 4 atoms in the primitive cell, and ended within 0.03 Å of the higher symmetry of space group Cmcm.", "The crystal lies 34 meV per atom above another structure of this formula, a measured one (COD 9008926) in space group Pnma."]}, "run_times": {"this_property": ["r²SCAN single point with independent-particle optics (4 atoms, 770 k-points, 385-point k-mesh for the optics, 57 bands, k·p interpolation between the k-points): 82 s on 4 vCPUs (Intel Xeon)."]}}